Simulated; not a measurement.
{"formula": "Ag4GeP10", "space_group": "R3m", "property": "relaxed structure and formation energy", "method": {"name": "r²SCAN", "program": "dft", "known_error": "On compounds other than oxides and halides in our tests, it missed measured formation enthalpies by 0.06 eV per atom and volumes by 1.6% on average. Its competing phases and elements may have used any of our builds. Put on one zero, their energies agreed within 0.13 meV per atom in nine of ten, but about one magnetic run in fifty ended in another state."}, "notes": ["A learned potential took the relaxation's first steps, and DFT finished it. No distortion of lower symmetry was looked for, except any that an order of spins or orbitals brings, so the crystal may be unstable against one.", "The hull is built from a list of measured and predicted phases of these elements, in the same method. Most of those were relaxed by a learned potential and then loosely by DFT, which in a few left the potential's cell as it was.", "In our tests the cohesive energies of 22 transition metals missed by 0.4 eV per atom on average, and a compound carries its elements' errors in proportion.", "The states at the Fermi level are averaged over about 0.1 eV.", "A label such as Ag1 counts that element's sites, in the structure's order.", "The formation energy is relative to fcc Ag, diamond Ge and black P (measured enthalpies usually start from red P or else from white P, which lies higher).", "Our list of phases has no other structure of this formula, so none was compared."], "values": {"formation_energy_eV_per_atom": -0.027, "energy_above_hull_meV_per_atom": 32, "cohesive_energy_eV_per_atom": 3.31, "band_gap_eV": 0.0, "states_at_fermi_level_per_eV_per_atom": 0.06, "unenhanced_sommerfeld_coefficient_mJ_per_K2_per_mol_of_atoms": 0.14, "density_g_per_cm3": 4.57, "volume_Å3_per_atom": 19.7, "magnetic_order": "none", "dimensions_of_bonding": 3, "is_polar": true, "nearest_neighbours_Å": {"P–P": 2.16, "Ag–P": 2.42, "Ge–P": 2.62}, "neighbours": {"Ag1": "4 P at 2.42 Å [AgP₄ tetrahedron, angles 106 to 113°]", "Ag2": "3 P (2 at 2.51 and 1 at 2.57 Å), 1 Ge at 2.87 Å and 2 Ag at 2.93 Å", "Ge": "3 P at 2.62 Å and 3 Ag at 2.87 Å", "P1": "3 P at 2.16 Å and 1 Ag at 2.42 Å", "P2": "2 P at 2.20 Å (107° apart), 1 Ag at 2.57 Å and 1 Ge at 2.62 Å", "P3": "2 P at 2.16 and 2.17 Å (108° apart) and 2 Ag at 2.51 Å", "P4": "3 P (1 at 2.17 and 2 at 2.20 Å) and 1 Ag at 2.42 Å"}, "lowest_mixture_of_other_formulas": [{"formula": "Ag3GeP7", "space_group": "P2_1/m", "share_of_atoms": 0.733, "formation_energy_eV_per_atom": -0.059, "structure_is_by_analogy": true}, {"formula": "Ag3P11", "space_group": "Cm", "share_of_atoms": 0.255, "formation_energy_eV_per_atom": -0.06, "structure_is_from": "the Materials Project"}, {"formula": "Ag", "share_of_atoms": 0.012}], "energy_above_that_mixture_meV_per_atom": 32}, "structure": {"cell": {"a": 7.408, "c": 18.651}, "sites": [["Ag", "3a", 0, 0, 0], ["Ag", "9b", 0.1318, 0.8682, 0.4638], ["Ge", "3a", 0, 0, 0.5884], ["P", "3a", 0, 0, 0.1298], ["P", "9b", 0.1583, 0.8417, 0.3274], ["P", "9b", 0.1732, 0.8268, 0.8329], ["P", "9b", 0.1738, 0.8262, 0.9493]], "relaxed_in": "r²SCAN", "before_relaxation": {"source": "a calculated one, made by putting other elements into a structure from the Materials Project or the Crystallography Open Database and relaxing it with the learned potential PET-OMat", "space_group": "R3m", "cell": {"a": 7.47, "c": 18.795}, "sites": [["Ag", "3a", 0, 0, 0], ["Ag", "9b", 0.1333, 0.8667, 0.4623], ["Ge", "3a", 0, 0, 0.5879], ["P", "3a", 0, 0, 0.1306], ["P", "9b", 0.1584, 0.8416, 0.3262], ["P", "9b", 0.1731, 0.8269, 0.833], ["P", "9b", 0.1748, 0.8252, 0.9488]]}}, "notes_on_the_results": {"notes": ["Through its 4 P, Ag1 shares no corner. Through its 3 P, Ag2 shares corners with 2 Ag (Ag–P–Ag 126°) and 1 Ge. Through its 3 P, Ge shares corners with 3 Ag.", "No moments survive from a start with parallel spins."]}, "run_times": {"relaxation_and_ground_state": ["The learned potential PET-MAD, first guess at the structure, which DFT may not use (15 atoms): 13 s on 4 vCPUs (AMD EPYC).", "r²SCAN single point, 3 runs (15 atoms): from 11 s (5×5×5 k-mesh, light settings) to 25 s (5×5×5 k-mesh, spin-polarised, light settings) on 4 vCPUs (AMD EPYC), summing to 53 s.", "r²SCAN single point (15 atoms, 7×7×7 k-mesh): 10 s on 16 vCPUs (AMD EPYC).", "r²SCAN relaxation (15 atoms, 5×5×5 k-mesh, 6 steps): 10 s on 16 vCPUs (AMD EPYC).", "r²SCAN single point with band energies (15 atoms, 196 k-points, bands at 101 k-points): 18 s on 16 vCPUs (AMD EPYC).", "Together these used 15 vCPU-minutes."]}}